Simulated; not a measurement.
{"formula": "KAgPu2Cl8", "space_group": "P2/m", "property": "effective masses", "method": {"name": "r²SCAN+rVV10 without spin–orbit coupling or phonons, as the bare bands' conductivity masses, averaged over each edge's carriers at 300 K", "program": "The DFT code and BoltzTraP2 26.3.1"}, "notes": ["A carrier's mass is the harmonic mean over directions.", "The distance to the next band is the least at one k-point, among the states within 0.1 eV of the edge.", "The moments are held in their order, which a real crystal may have lost at 300 K. Another order, even of nearly the same energy, can halve or double a heavy mass.", "Values are capped at 50 mₑ. A heavier mass is only rough, and the interpolation's noise can make it far too light.", "In reality an actinide's 5f bands are much changed by spin–orbit coupling and by correlation, which are left out, so the figures for any edge that is made of them are only a rough guide.", "Coordinates of k are in the reciprocal axes of the conventional cell.", "The remaining notes are on the crystal's structure and ground state.", "A partly filled 5f shell has several states in r²SCAN, and a calculation can end in one that is up to 0.1 eV per atom above the lowest, with another gap and another ranking of the magnetic orders.", "r²SCAN puts the filled 5f levels of plutonium too high and the empty ones too low, so the real gap may be much wider than r²SCAN's, as it was by 1.5 to 2 eV in our tests of three dioxides.", "With spin–orbit coupling a gap in r²SCAN+rVV10 is usually too narrow, so it needn't be nearer the real one than the gap without.", "r²SCAN+rVV10 can choose the wrong magnetic order, or give one to a crystal that really has none."], "caution": "Some of these results are doubtful; see the notes after them.", "values": {"electron_mass_mₑ": "over 50", "electron_masses_by_direction_mₑ": {"along b": 32, "along a": "over 50", "normal to the ab plane": "over 50"}, "electron_density_of_states_mass_mₑ": 19, "effective_density_of_conduction_states_at_300_K_per_cm3": 2e+21, "conduction_bottom_at": "zone-boundary point k = (0.5, 0, 0)", "distance_to_the_next_conduction_band_of_its_spin_eV": 0.15, "hole_mass_mₑ": "over 50", "hole_masses_by_direction_mₑ": {"at 21° from the normal to the ab plane": "over 50", "at 21° from a": "over 50", "along b": "over 50"}, "hole_density_of_states_mass_mₑ": 32, "effective_density_of_valence_states_at_300_K_per_cm3": 4.5e+21, "valence_top_at": "zone-boundary point k = (0, 0.5, 0)", "distance_to_the_next_valence_band_of_its_spin_eV": 0.09}, "structure": {"cell": {"a": 6.44, "b": 8.572, "c": 6.398, "beta": 93.37}, "sites": [["K", "1a", 0, 0, 0], ["Ag", "1b", 0, 0.5, 0], ["Pu", "2l", 0.5, 0.2569, 0.5], ["Cl", "2m", 0.2723, 0, 0.6232], ["Cl", "2n", 0.2663, 0.5, 0.6434], ["Cl", "4o", 0.2567, 0.2748, 0.1495]], "relaxed_in": "r²SCAN+rVV10", "starting_structure": "a calculated one from the Alexandria database"}, "ground_state": {"method": "r²SCAN+rVV10", "program": "dft", "energy_above_hull_meV_per_atom": 88, "magnetic_order": "antiferromagnetic"}, "notes_on_the_results": {"notes": ["Electrons, whose edge lies at the zone-boundary point k = (0.5, 0, 0): 32.4 mₑ along b, 92 along a and 200 normal to the ab plane, with a harmonic mean of 64. Their density-of-states mass, with all bands and valleys, is 18.7 mₑ. At the edge's own wavevector, the next band of its spin lies 0.19 eV higher. Among the states within 0.1 eV of the edge, that vertical distance falls to about 0.15 eV.", "The valence band comes within 0.02 eV of its top at the zone-boundary point k = (0.5, 0, 0) too.", "Holes, whose edge lies at the zone-boundary point k = (0, 0.5, 0): 920 mₑ at 21° from the normal to the ab plane, 1100 at 21° from a and 30000 along b, with a harmonic mean of 1500. Their band comes within 0.02 eV of that edge at the zone-boundary point k = (0.5, 0, 0), where the gap counts as direct. Their density-of-states mass, with all bands and valleys, is 31.7 mₑ. At the edge's own wavevector, the next band of its spin lies 0.13 eV lower. Among the states within 0.1 eV of the edge, that vertical distance falls to about 0.09 eV.", "The gap of these bands, 1.09 eV, is well under HSE06's, 3.47, so their edges may be other states than the real ones, or have other shapes.", "The remaining notes are on the crystal's structure and ground state.", "The ground state's moments on plutonium are the spins alone, without the orbital moments that spin–orbit coupling brings. The real moments on plutonium, and their order, may be quite different, or they may vanish."], "on_the_method": {"known_error": "We have no test on magnets or on bands as narrow as its electrons' and holes', whose masses depend strongly on the functional, and whose real carriers often hop as small polarons."}}, "run_times": {"this_property": ["r²SCAN+rVV10 single point with band energies, 4 runs (12 atoms, 108 k-points, spin-polarised): from 76 s (bands at 40 k-points) to 4.4 min (bands at 320 k-points) on 16 vCPUs (Intel Xeon), summing to 11 min.", "BoltzTraP2, band interpolation and Boltzmann transport (12 atoms, 12 bands, 52 irreducible k-points): 5 s on 4 vCPUs (AMD EPYC).", "Together these used 3.0 vCPU-hours."]}}